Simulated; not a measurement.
{"material": "Al₀.₁₂₅Ga₀.₈₇₅As₀.₇₅Sb₀.₂₅/Ge on Ge(110)", "family": "junctions between semiconductors of different families", "design": {"substrate": "Ge", "face": "110", "first": "Al0.125Ga0.875As0.75Sb0.25", "second": "Ge"}, "junction": "Al₀.₁₂₅Ga₀.₈₇₅As₀.₇₅Sb₀.₂₅/Ge on Ge(110)", "substrate": "Ge", "face": "110", "method": "VASP. Each layer is strained to the substrate's lattice and relaxed in r²SCAN+rVV10. Its band edges are HSE06's, plus the shift that spin–orbit coupling gives the valence edge in r²SCAN. A superlattice of the two, relaxed in r²SCAN, lines them up. An alloy's conduction edge is the centre of its lowest unfolded valley. Its valence edge comes from the centre of its cell's three top levels, split again by the standard three-band formula, with its parents' calculated splitting under this strain and the cell's own strength of spin–orbit coupling.", "check_against_measurements": {"summary": "Against 14 measured junctions between families, the barrier for holes missed by 0.38 eV on average and by up to 0.75. Ten have germanium or its tin alloy as one side, six of them from one laboratory, and all ten steps came out too large in size. Only two join a III–V to a II–VI, and both came out about 0.2 eV too small. The other two, with silicon and copper chloride, came out 0.6 eV too small, and silicon-rich layers were left out of these rules after that was seen. Ten were measured on (001), where the offset depends on the interface's make-up, and all were calculated on (110). Barriers for electrons missed by 0.34 on average, their changes were no better than predicting none, and the gaps weren't scored.", "properties": {"barrier for holes": {"bar": "missed, with values 0.38 eV off on average against a bar of 0.34, though its error in a change is 0.17 where predicting no change has 0.49", "least_change_taken_as_resolved": "0.65 eV"}}, "failed": {"barrier for electrons": "an error in a change of 0.34 eV, against a bar of 0.17 and 0.33 for predicting no change"}}, "limits": "The atoms are at rest and the interfaces abrupt. Each layer is taken as coherent and uniform, whether or not it could be grown so. This method's gaps are mostly too small, by up to about 0.3 eV in cubic III–V compounds, 0.5 in cubic II–VI ones and 0.9 in ZnO, so it can close a narrow gap that is really open. Real interfaces between families mix and dope each other, which is left out. Against the centre of the top levels in cells of 256 atoms, in r²SCAN without spin–orbit coupling, an alloy's valence edge was mostly within 0.04 eV, but up to 0.12 too low in alloys of very unlike anions, whose highest, partly localised level lay up to 0.18 above it. The small cell also mixes the valleys, so the conduction edge can lie 0.3 eV above the cell's lowest level, and is then uncertain by about 0.1.", "definition": "A barrier is the step in energy that a carrier meets in passing from the first layer into the second, as the mean of the superlattice's two interfaces. For electrons it is the second layer's conduction edge less the first's, and for holes the first layer's valence edge less the second's.", "barriers_eV": {"HSE06": {"electrons": -0.155, "holes": -0.259}, "HSE06 with spin–orbit coupling": {"electrons": -0.155, "holes": -0.236}}, "alignment_as_calculated": "of type I, with both carriers in the second layer, though its smaller barrier is near enough to zero for the method's error to change the type", "first_layer": {"material": "Al0.125Ga0.875As0.75Sb0.25", "cell": "one special quasirandom structure of 32 atoms", "unstrained_a_by_Vegards_law_A": 5.769, "mean_strain_in_plane_percent": -2.06, "strain_along_growth_axis_percent": 1.32, "mean_tensile_stress_in_plane_GPa": -3.2, "mean_bond_lengths_A": {"Al–As": 2.454, "Al–Sb": 2.566, "Ga–As": 2.441, "Ga–Sb": 2.581}, "band_gap_eV": {"HSE06": 1.226, "HSE06 with spin–orbit coupling": 1.107}, "HSE06_valleys_above_conduction_edge_eV": {"Γ": [0.0], "L": [0.4, 0.41, 0.07, 0.07], "Δ": [0.43, 0.45, 0.16], "X": [0.47, 0.48, 0.17]}, "splitting_of_top_two_valence_bands_from_its_parents_under_this_strain_eV": 0.139, "small_cells_own_highest_level_above_the_valence_edge_eV": 0.067, "structure_before_relaxing": {"cell_A": [[7.99, 0.0, 0.0], [0.0, 11.3, 0.0], [0.0, 0.0, 8.261]], "symbols": ["Ga", "As", "Al", "As", "Al", "As", "Ga", "As", "Ga", "As", "Ga", "As", "Ga", "As", "Ga", "Sb", "Ga", "As", "Ga", "As", "Ga", "As", "Ga", "Sb", "Ga", "Sb", "Ga", "As", "Ga", "As", "Ga", "Sb"], "positions_A": [[0.0, 0.0, 1.033], [0.0, 1.412, 3.098], [1.998, 2.825, 3.098], [1.998, 4.238, 1.033], [0.0, 0.0, 5.163], [0.0, 1.412, 7.229], [1.998, 2.825, 7.229], [1.998, 4.238, 5.163], [0.0, 5.65, 1.033], [0.0, 7.062, 3.098], [1.998, 8.475, 3.098], [1.998, 9.888, 1.033], [0.0, 5.65, 5.163], [0.0, 7.062, 7.229], [1.998, 8.475, 7.229], [1.998, 9.888, 5.163], [3.995, 0.0, 1.033], [3.995, 1.412, 3.098], [5.993, 2.825, 3.098], [5.993, 4.238, 1.033], [3.995, 0.0, 5.163], [3.995, 1.412, 7.229], [5.993, 2.825, 7.229], [5.993, 4.238, 5.163], [3.995, 5.65, 1.033], [3.995, 7.062, 3.098], [5.993, 8.475, 3.098], [5.993, 9.888, 1.033], [3.995, 5.65, 5.163], [3.995, 7.062, 7.229], [5.993, 8.475, 7.229], [5.993, 9.888, 5.163]]}, "structure_after_relaxing": {"cell_A": [[7.99, 0.0, 0.0], [0.0, 11.3, 0.0], [0.0, 0.0, 8.266]], "symbols": ["Ga", "As", "Al", "As", "Al", "As", "Ga", "As", "Ga", "As", "Ga", "As", "Ga", "As", "Ga", "Sb", "Ga", "As", "Ga", "As", "Ga", "As", "Ga", "Sb", "Ga", "Sb", "Ga", "As", "Ga", "As", "Ga", "Sb"], "positions_A": [[0.013, 0.008, 1.013], [0.016, 1.435, 3.034], [2.001, 2.863, 3.078], [1.984, 4.194, 1.019], [-0.003, 0.227, 5.169], [0.017, 1.424, 7.285], [1.985, 2.843, 7.254], [1.978, 4.198, 5.184], [0.008, 5.616, 1.027], [0.019, 7.019, 3.052], [1.91, 8.514, 2.989], [1.984, 9.901, 1.016], [0.083, 5.732, 5.171], [0.017, 7.021, 7.28], [1.994, 8.436, 7.344], [1.975, 9.89, 5.182], [3.986, -0.014, 1.031], [3.979, 1.423, 3.048], [5.987, 2.794, 2.989], [6.009, 4.203, 1.014], [3.998, 0.16, 5.16], [3.978, 1.418, 7.275], [6.002, 2.765, 7.339], [6.0, 4.198, 5.182], [3.991, 5.539, 0.952], [3.983, 7.02, 3.062], [6.087, 8.49, 3.006], [6.01, 9.894, 1.015], [3.898, 5.67, 5.273], [3.978, 7.025, 7.297], [5.997, 8.409, 7.328], [6.016, 9.886, 5.185]]}}, "second_layer": {"material": "Ge", "cell": "four atoms", "unstrained_a_by_Vegards_law_A": 5.65, "mean_strain_in_plane_percent": 0.0, "strain_along_growth_axis_percent": -0.0, "mean_tensile_stress_in_plane_GPa": -0.1, "mean_bond_lengths_A": {"Ge–Ge": 2.447}, "band_gap_eV": {"HSE06": 0.812, "HSE06 with spin–orbit coupling": 0.716}, "HSE06_valleys_above_conduction_edge_eV": {"L": [-0.0, -0.0, 0.0, 0.0], "Γ": [0.09], "Δ": [0.24, 0.24, 0.24], "X": [0.44, 0.44, 0.44]}, "r2SCAN_splitting_of_top_two_valence_bands_eV": 0.0, "structure_before_relaxing": {"cell_A": [[3.995, 0.0, 0.0], [0.0, 5.65, 0.0], [0.0, 0.0, 3.995]], "symbols": ["Ge", "Ge", "Ge", "Ge"], "positions_A": [[0.0, 0.0, 0.999], [0.0, 1.412, 2.996], [1.998, 2.825, 2.996], [1.998, 4.238, 0.999]]}, "structure_after_relaxing": {"cell_A": [[3.995, 0.0, 0.0], [0.0, 5.65, 0.0], [0.0, 0.0, 3.995]], "symbols": ["Ge", "Ge", "Ge", "Ge"], "positions_A": [[0.0, 0.0, 0.999], [0.0, 1.412, 2.996], [1.998, 2.825, 2.996], [1.998, 4.238, 0.999]]}}, "superlattice_before_relaxing": {"cell_A": [[7.99, 0.0, 0.0], [0.0, 11.3, 0.0], [0.0, 0.0, 32.512]], "symbols": ["Ga", "As", "Al", "As", "Al", "As", "Ga", "As", "Ga", "As", "Ga", "As", "Ga", "As", "Ga", "Sb", "Ga", "As", "Ga", "As", "Ga", "As", "Ga", "Sb", "Ga", "Sb", "Ga", "As", "Ga", "As", "Ga", "Sb", "Ga", "As", "Al", "As", "Al", "As", "Ga", "As", "Ga", "As", "Ga", "As", "Ga", "As", "Ga", "Sb", "Ga", "As", "Ga", "As", "Ga", "As", "Ga", "Sb", "Ga", "Sb", "Ga", "As", "Ga", "As", "Ga", "Sb", "Ge", "Ge", "Ge", "Ge", "Ge", "Ge", "Ge", "Ge", "Ge", "Ge", "Ge", "Ge", "Ge", "Ge", "Ge", "Ge", "Ge", "Ge", "Ge", "Ge", "Ge", "Ge", "Ge", "Ge", "Ge", "Ge", "Ge", "Ge", "Ge", "Ge", "Ge", "Ge", "Ge", "Ge", "Ge", "Ge", "Ge", "Ge", "Ge", "Ge", "Ge", "Ge", "Ge", "Ge", "Ge", "Ge", "Ge", "Ge", "Ge", "Ge", "Ge", "Ge", "Ge", "Ge", "Ge", "Ge", "Ge", "Ge", "Ge", "Ge", "Ge", "Ge", "Ge", "Ge"], "positions_A": [[0.013, 0.008, 1.013], [0.016, 1.435, 3.034], [2.001, 2.863, 3.078], [1.984, 4.194, 1.019], [7.988, 0.227, 5.169], [0.017, 1.424, 7.285], [1.985, 2.843, 7.254], [1.978, 4.198, 5.184], [0.008, 5.616, 1.027], [0.019, 7.019, 3.052], [1.91, 8.514, 2.989], [1.984, 9.901, 1.016], [0.083, 5.732, 5.171], [0.017, 7.021, 7.28], [1.994, 8.436, 7.344], [1.975, 9.89, 5.182], [3.986, 11.286, 1.031], [3.979, 1.423, 3.048], [5.987, 2.794, 2.989], [6.009, 4.203, 1.014], [3.998, 0.16, 5.16], [3.978, 1.418, 7.275], [6.002, 2.765, 7.339], [6.0, 4.198, 5.182], [3.991, 5.539, 0.952], [3.983, 7.02, 3.062], [6.087, 8.49, 3.006], [6.01, 9.894, 1.015], [3.898, 5.67, 5.273], [3.978, 7.025, 7.297], [5.997, 8.409, 7.328], [6.016, 9.886, 5.185], [0.013, 0.008, 9.279], [0.016, 1.435, 11.3], [2.001, 2.863, 11.344], [1.984, 4.194, 9.285], [7.988, 0.227, 13.435], [0.017, 1.424, 15.551], [1.985, 2.843, 15.52], [1.978, 4.198, 13.449], [0.008, 5.616, 9.293], [0.019, 7.019, 11.318], [1.91, 8.514, 11.255], [1.984, 9.901, 9.282], [0.083, 5.732, 13.437], [0.017, 7.021, 15.546], [1.994, 8.436, 15.61], [1.975, 9.89, 13.448], [3.986, 11.286, 9.297], [3.979, 1.423, 11.314], [5.987, 2.794, 11.255], [6.009, 4.203, 9.28], [3.998, 0.16, 13.426], [3.978, 1.418, 15.541], [6.002, 2.765, 15.605], [6.0, 4.198, 13.448], [3.991, 5.539, 9.218], [3.983, 7.02, 11.328], [6.087, 8.49, 11.272], [6.01, 9.894, 9.281], [3.898, 5.67, 13.539], [3.978, 7.025, 15.563], [5.997, 8.409, 15.594], [6.016, 9.886, 13.451], [7.99, 0.0, 17.531], [7.99, 1.412, 19.528], [1.998, 2.825, 19.528], [1.998, 4.238, 17.531], [7.99, 0.0, 21.526], [7.99, 1.412, 23.523], [1.998, 2.825, 23.523], [1.998, 4.238, 21.526], [7.99, 0.0, 25.521], [7.99, 1.412, 27.518], [1.998, 2.825, 27.518], [1.998, 4.238, 25.521], [7.99, 0.0, 29.516], [7.99, 1.412, 31.514], [1.998, 2.825, 31.514], [1.998, 4.238, 29.516], [7.99, 5.65, 17.531], [7.99, 7.062, 19.528], [1.998, 8.475, 19.528], [1.998, 9.888, 17.531], [7.99, 5.65, 21.526], [7.99, 7.062, 23.523], [1.998, 8.475, 23.523], [1.998, 9.888, 21.526], [7.99, 5.65, 25.521], [7.99, 7.062, 27.518], [1.998, 8.475, 27.518], [1.998, 9.888, 25.521], [7.99, 5.65, 29.516], [7.99, 7.062, 31.514], [1.998, 8.475, 31.514], [1.998, 9.888, 29.516], [3.995, 0.0, 17.531], [3.995, 1.412, 19.528], [5.993, 2.825, 19.528], [5.993, 4.238, 17.531], [3.995, 0.0, 21.526], [3.995, 1.412, 23.523], [5.993, 2.825, 23.523], [5.993, 4.238, 21.526], [3.995, 0.0, 25.521], [3.995, 1.412, 27.518], [5.993, 2.825, 27.518], [5.993, 4.238, 25.521], [3.995, 0.0, 29.516], [3.995, 1.412, 31.514], [5.993, 2.825, 31.514], [5.993, 4.238, 29.516], [3.995, 5.65, 17.531], [3.995, 7.062, 19.528], [5.993, 8.475, 19.528], [5.993, 9.888, 17.531], [3.995, 5.65, 21.526], [3.995, 7.062, 23.523], [5.993, 8.475, 23.523], [5.993, 9.888, 21.526], [3.995, 5.65, 25.521], [3.995, 7.062, 27.518], [5.993, 8.475, 27.518], [5.993, 9.888, 25.521], [3.995, 5.65, 29.516], [3.995, 7.062, 31.514], [5.993, 8.475, 31.514], [5.993, 9.888, 29.516]]}, "superlattice_after_relaxing": {"cell_A": [[7.99, 0.0, 0.0], [0.0, 11.3, 0.0], [0.0, 0.0, 32.512]], "symbols": ["Ga", "As", "Al", "As", "Al", "As", "Ga", "As", "Ga", "As", "Ga", "As", "Ga", "As", "Ga", "Sb", "Ga", "As", "Ga", "As", "Ga", "As", "Ga", "Sb", "Ga", "Sb", "Ga", "As", "Ga", "As", "Ga", "Sb", "Ga", "As", "Al", "As", "Al", "As", "Ga", "As", "Ga", "As", "Ga", "As", "Ga", "As", "Ga", "Sb", "Ga", "As", "Ga", "As", "Ga", "As", "Ga", "Sb", "Ga", "Sb", "Ga", "As", "Ga", "As", "Ga", "Sb", "Ge", "Ge", "Ge", "Ge", "Ge", "Ge", "Ge", "Ge", "Ge", "Ge", "Ge", "Ge", "Ge", "Ge", "Ge", "Ge", "Ge", "Ge", "Ge", "Ge", "Ge", "Ge", "Ge", "Ge", "Ge", "Ge", "Ge", "Ge", "Ge", "Ge", "Ge", "Ge", "Ge", "Ge", "Ge", "Ge", "Ge", "Ge", "Ge", "Ge", "Ge", "Ge", "Ge", "Ge", "Ge", "Ge", "Ge", "Ge", "Ge", "Ge", "Ge", "Ge", "Ge", "Ge", "Ge", "Ge", "Ge", "Ge", "Ge", "Ge", "Ge", "Ge", "Ge", "Ge"], "positions_A": [[0.004, 0.016, 0.999], [0.02, 1.379, 3.058], [2.002, 2.804, 3.088], [1.984, 4.162, 1.031], [7.987, 0.165, 5.177], [0.015, 1.364, 7.286], [1.987, 2.78, 7.249], [1.977, 4.14, 5.186], [0.006, 5.617, 1.01], [0.025, 6.944, 3.076], [1.911, 8.442, 2.962], [1.979, 9.878, 1.005], [0.083, 5.671, 5.187], [0.015, 6.963, 7.284], [1.993, 8.376, 7.325], [1.974, 9.827, 5.157], [3.992, 11.28, 1.039], [3.976, 1.365, 3.078], [5.987, 2.727, 2.968], [6.01, 4.166, 0.99], [3.998, 0.097, 5.171], [3.979, 1.357, 7.276], [6.001, 2.707, 7.32], [5.999, 4.141, 5.16], [3.993, 5.532, 0.897], [3.98, 6.94, 3.06], [6.089, 8.404, 2.996], [6.013, 9.869, 1.044], [3.896, 5.61, 5.28], [3.979, 6.968, 7.3], [5.997, 8.351, 7.311], [6.016, 9.823, 5.165], [0.01, -0.055, 9.274], [0.015, 1.371, 11.293], [2.0, 2.795, 11.317], [1.986, 4.135, 9.271], [7.986, 0.174, 13.432], [0.017, 1.415, 15.541], [1.995, 2.859, 15.531], [1.973, 4.123, 13.409], [0.008, 5.553, 9.287], [0.019, 6.96, 11.304], [1.91, 8.455, 11.237], [1.983, 9.839, 9.263], [0.082, 5.656, 13.409], [0.018, 6.993, 15.492], [1.995, 8.421, 15.624], [1.967, 9.829, 13.431], [3.984, 11.226, 9.287], [3.978, 1.36, 11.297], [5.987, 2.727, 11.232], [6.006, 4.144, 9.263], [3.997, 0.087, 13.398], [3.978, 1.404, 15.483], [5.994, 2.77, 15.645], [6.004, 4.118, 13.429], [3.99, 5.486, 9.224], [3.985, 6.961, 11.342], [6.089, 8.432, 11.251], [6.007, 9.833, 9.262], [3.896, 5.581, 13.542], [3.975, 6.992, 15.542], [5.994, 8.385, 15.595], [6.022, 9.824, 13.429], [7.996, -0.001, 17.551], [7.987, 1.475, 19.515], [1.997, 2.885, 19.523], [2.003, 4.265, 17.508], [7.991, 0.062, 21.521], [7.991, 1.473, 23.522], [1.997, 2.886, 23.532], [1.997, 4.293, 21.527], [7.992, 0.062, 25.523], [7.992, 1.472, 27.523], [1.998, 2.888, 27.545], [1.998, 4.294, 25.537], [7.992, 0.058, 29.517], [7.987, 1.424, 31.536], [1.992, 2.818, 31.492], [2.002, 4.315, 29.545], [7.992, 5.655, 17.556], [7.987, 7.143, 19.513], [1.998, 8.55, 19.559], [2.001, 9.901, 17.532], [7.99, 5.711, 21.512], [7.991, 7.119, 23.521], [1.998, 8.534, 23.543], [1.997, 9.95, 21.552], [7.991, 5.708, 25.526], [7.992, 7.121, 27.527], [1.999, 8.533, 27.534], [1.997, 9.948, 25.539], [7.991, 5.728, 29.54], [7.989, 7.088, 31.579], [1.998, 8.492, 31.494], [2.002, 9.953, 29.529], [3.988, 0.014, 17.524], [3.998, 1.477, 19.504], [5.993, 2.893, 19.554], [5.988, 4.263, 17.542], [3.995, 0.061, 21.515], [3.995, 1.473, 23.52], [5.994, 2.884, 23.542], [5.993, 4.295, 21.549], [3.995, 0.061, 25.526], [3.996, 1.473, 27.529], [5.994, 2.887, 27.537], [5.994, 4.294, 25.538], [3.996, 0.07, 29.535], [4.0, 1.421, 31.576], [5.999, 2.826, 31.464], [5.991, 4.318, 29.526], [3.993, 5.663, 17.594], [3.998, 7.145, 19.538], [5.992, 8.561, 19.545], [5.988, 9.897, 17.498], [3.996, 5.709, 21.523], [3.995, 7.119, 23.522], [5.993, 8.533, 23.54], [5.994, 9.951, 21.548], [3.996, 5.706, 25.517], [3.995, 7.122, 27.506], [5.993, 8.533, 27.538], [5.994, 9.947, 25.539], [3.997, 5.736, 29.51], [3.999, 7.083, 31.545], [5.995, 8.502, 31.51], [5.991, 9.954, 29.536]]}, "run_times": ["r²SCAN+rVV10 relaxation of a strained layer in VASP, 2 runs (4 to 32 atoms): 65 to 1,268 s each on 16 vCPUs (AMD EPYC, Intel Xeon).", "r²SCAN and HSE06 levels of a strained layer in VASP, 2 runs (4 to 32 atoms): 246 to 1,894 s each on 16 vCPUs (AMD EPYC, Intel Xeon).", "r²SCAN levels of a strained layer, without and with spin–orbit coupling, in VASP, 2 runs (4 to 32 atoms): 62 to 662 s each on 16 vCPUs (AMD EPYC, Intel Xeon).", "r²SCAN relaxation of the superlattice in VASP (128 atoms): 1,575 s on 60 vCPUs (AMD EPYC)."]}